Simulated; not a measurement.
{"formula": "Ba2Pt2Cu", "space_group": "Immm", "property": "plasma frequency and Fermi velocity", "method": {"name": "r²SCAN", "program": "The DFT code and BoltzTraP2 26.3.1", "known_error": "In our tests on 28 metals, its plasma frequencies missed the measured ones by 13% in the median and were mostly too high, most of all in the magnets Fe and FeSn, at 1.7 and 2.6 times the measured."}, "notes": ["BoltzTraP2 interpolated the bands from 298 irreducible k-points. The sums over the Fermi surface are at 300 K, without spin–orbit coupling. The plasma frequency is Drude's, unscreened. All electrons are taken to have one mean free path λ, which isn't calculated. Correlations that make electrons heavier are left out."], "values": {"plasma_frequency_eV": 3.6, "rms_fermi_velocity_1e5_m_per_s": 6.21, "resistivity_times_mean_free_path_1e-16_ohm_m2": 25.4, "lowest_plasma_frequency_eV": 2.18, "highest_plasma_frequency_eV": 4.55, "resistivity_times_mean_free_path_along_best_axis_1e-16_ohm_m2": 19.5, "resistivity_times_mean_free_path_along_worst_axis_1e-16_ohm_m2": 52.3}, "structure": {"cell": {"a": 4.566, "b": 5.684, "c": 9.673}, "sites": [["Ba", "4i", 0, 0, 0.3112], ["Pt", "4g", 0, 0.239, 0], ["Cu", "2b", 0, 0.5, 0.5]], "relaxed_in": "r²SCAN", "starting_structure": "a calculated one from the Alexandria database"}, "ground_state": {"method": "r²SCAN", "program": "dft", "energy_above_hull_meV_per_atom": 68, "magnetic_order": "none"}, "notes_on_the_results": {"notes": ["The plasma frequency is 4.55 eV along b, 3.65 along a and 2.18 along c, with a root mean square of 3.60. On their own k-mesh, these sums have 0.32 states per eV and atom at the Fermi level.", "The resistivity times λ is 19.5 × 10⁻¹⁶ Ω m² along b, 21.0 along a and 52.3 along c, with a harmonic mean of 25.4."]}, "run_times": {"this_property": ["r²SCAN single point with band energies, 2 runs (5 atoms, 432 k-points): 15 s (bands at 110 k-points) and 37 s (bands at 298 k-points) on 4 vCPUs (AMD EPYC).", "r²SCAN single point with band energies (5 atoms, 432 k-points, bands at 320 k-points): 10 s on 16 vCPUs (AMD EPYC).", "BoltzTraP2, band interpolation and Boltzmann transport, 2 runs (5 atoms, 3 bands): 4 s (298 irreducible k-points) and 5 s (110 irreducible k-points) on 4 vCPUs (AMD EPYC).", "Together these used 6.7 vCPU-minutes."]}}